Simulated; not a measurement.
{"formula": "YCoCuGe2", "space_group": "I-4m2", "property": "magnetic moments under pressure", "method": {"name": "r²SCAN, from cells of slightly less and more volume with the shape and atoms relaxed, at 0 K", "program": "dft", "known_error": "In our tests of r²SCAN on three strongly magnetic metals, the net moment's fall with pressure was within 12% of the measured one in two of them, but three times too small in YFe₂, and in 29 crystals whose d ln m/d ln V was 1 or more, another meta-GGA found no magnetic order in half, and typically differed by a factor of two in the rest."}, "notes": ["The remaining notes are on the crystal's structure and ground state.", "r²SCAN puts the magnetic metals Cr, Fe and Co too low in energy beside many of their compounds, so one that has been made can seem unstable, most of all where that element is among its competing phases.", "r²SCAN can give a metal moments that are too large, or that the real one lacks, and can choose the wrong order."], "caution": "The crystal's structure or ground state is in some doubt; see the notes after the results.", "structure": {"cell": {"a": 4.007, "c": 10.214}, "sites": [["Y", "2a", 0, 0, 0], ["Co", "2c", 0, 0.5, 0.25], ["Cu", "2d", 0, 0.5, 0.75], ["Ge", "4e", 0, 0, 0.378]], "relaxed_in": "r²SCAN", "starting_structure": "a calculated one from the Alexandria database"}, "values": {"log_moment_slope_with_log_volume": 0.87, "hydrostatic_bulk_modulus_GPa": 114}, "ground_state": {"method": "r²SCAN", "program": "dft", "energy_above_hull_meV_per_atom": 25, "magnetic_order": "ferromagnetic", "kind_of_order_is_decided_in_this_method": false}, "notes_on_the_results": {"notes": ["With 2% less and more volume (steps of 0.02 in ln V), and the shape and atoms relaxed, in the same magnetic order, the pressure changes by +2.39 and −2.16 GPa, which is a bulk modulus of 114 GPa. Each 1% of volume changes a by 0.37% and c by 0.26%.", "The integral of the spin density's size, which is 0.38 μB per atom, changes by −1.68% when squeezed and by +1.81% when stretched, so d ln m/d ln V is 0.87. The net moment changes by −0.021 and +0.025 μB per formula unit.", "The remaining notes are on the crystal's structure and ground state.", "The magnetic order is undecided, since the lowest states are too close to rank with confidence."]}, "run_times": {"this_property": ["r²SCAN relaxation in a fixed cell, 5 runs (5 atoms, 1,125 k-points, spin-polarised): from 8 s (2 steps) to 33 s (1 step) on 16 vCPUs, summing to 80 s."]}}